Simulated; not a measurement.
{"series": "Al(MeCp)(CH3)2* → Al(CH3)2* + (MeCp)* (MeCp is methylcyclopentadienyl, C6H7), on the clean faces of conductors", "what_changes": "the face", "about": "These values are gathered from the members' own records, and the series may have further members that aren't given here. A pair of members is compared in the methods that have both. The methods disagree on it if two put it in opposite orders, each by more than any stated margin, and it's otherwise too close to tell if one is within that margin. Signs are counted likewise. A percentage is null where the mean size is within the margin. Agreement between methods doesn't show that they're right.", "quantities": [{"quantity": "the reaction's energy, in eV", "methods_and_checks": ["Plane-wave PAW DFT. rev-vdW-DF2 made the structures and vibrations, from starts that learned potentials proposed, and r²SCAN+rVV10, optB88-vdW and RPBE are single points on those structures. optB88-vdW is close kin to rev-vdW-DF2, so their agreement shows little, and RPBE has no dispersion, so it binds large fragments too weakly. A star marks what is adsorbed. Each fragment is alone in its cell on a clean face, where a film that grows is crowded and rough. Energies are electronic, with no zero-point energy unless they say so. Against 9 binding energies of H, O and small molecules on Ru, Rh and Ir, derived from measurements, the mean absolute error was 0.33 eV (29% of the mean size) in rev-vdW-DF2, 0.49 (43%) in r²SCAN+rVV10, 0.33 (29%) in optB88-vdW and 0.29 (25%) in RPBE. In rev-vdW-DF2, all of them were too strong. RPBE's error is mostly that of NH₃ and two alkanes, which it binds too weakly or not at all. In rev-vdW-DF2, 7 differences between them of over 0.2 eV (0.61 on average) were 25% off, and 100% had the right sign. So rev-vdW-DF2 missed our pass mark (0.2 eV and 25%, with differences under 50% off and 85% right in sign). Trends between faces are barely tested. No measured case had a halogen, a precursor or a large ligand, or was on Mo or a compound. In all 26 whole reactions that were checked against tabulated enthalpies (of metal halides, carbonyls and RuO₄), all four methods put the way from the gaseous precursor to the film too far uphill, by a mean 1.6 to 1.9 eV a molecule (47% to 57% of the mean size). Their spread doesn't show this error, and how it's shared among the steps is unknown."], "members": [{"member": "Al₃Sc(111)", "rev-vdW-DF2": -0.93, "r²SCAN+rVV10": -0.93, "optB88-vdW": -0.86, "RPBE": -1.01}, {"member": "D0₂₃-ZrAl₃(110)", "rev-vdW-DF2": -0.2, "r²SCAN+rVV10": -0.17, "optB88-vdW": -0.21, "RPBE": -0.52}], "agreement": {"margin": 0.05, "all methods but RPBE": {"on_each_member's_sign": {"agree": 2, "disagree": 0}, "on_each_pair's_order": {"agree": 1, "disagree": 0}}, "all methods": {"on_each_member's_sign": {"agree": 2, "disagree": 0}, "on_each_pair's_order": {"agree": 1, "disagree": 0}}, "r²SCAN+rVV10 against rev-vdW-DF2": {"on_each_member's_sign": {"agree": 2, "disagree": 0}, "on_each_pair's_order": {"agree": 1, "disagree": 0}, "mean_difference": 0.015, "mean_absolute_difference_as_percent_of_the_mean_size": 2.7, "mean_absolute_difference_in_changes_between_members_as_percent_of_their_mean_size": 4.1}, "optB88-vdW against rev-vdW-DF2": {"on_each_member's_sign": {"agree": 2, "disagree": 0}, "on_each_pair's_order": {"agree": 1, "disagree": 0}, "mean_difference": 0.03, "mean_absolute_difference_as_percent_of_the_mean_size": 7.1, "mean_absolute_difference_in_changes_between_members_as_percent_of_their_mean_size": 11.0}, "RPBE against rev-vdW-DF2": {"on_each_member's_sign": {"agree": 2, "disagree": 0}, "on_each_pair's_order": {"agree": 1, "disagree": 0}, "mean_difference": -0.2, "mean_absolute_difference_as_percent_of_the_mean_size": 35.4, "mean_absolute_difference_in_changes_between_members_as_percent_of_their_mean_size": 32.9}}}, {"quantity": "the barrier, as the rise from the reactants to the highest of them, the top and the products, in eV", "methods_and_checks": ["Plane-wave PAW DFT. rev-vdW-DF2 made the structures and vibrations, from starts that learned potentials proposed, and r²SCAN+rVV10, optB88-vdW and RPBE are single points on those structures. optB88-vdW is close kin to rev-vdW-DF2, so their agreement shows little, and RPBE has no dispersion, so it binds large fragments too weakly. A star marks what is adsorbed. Each fragment is alone in its cell on a clean face, where a film that grows is crowded and rough. Energies are electronic, with no zero-point energy unless they say so. Against 15 barriers of small molecules on Ru, Rh, Ir and NiAl, derived from measurements (three are those of functionals that match molecular beams, one of them RPBE), the mean absolute error was 0.41 eV (46% of the mean size) in rev-vdW-DF2, 0.50 (55%) in r²SCAN+rVV10, 0.35 (39%) in optB88-vdW and 0.16 (18%) in RPBE. On average rev-vdW-DF2 put the 7 from the gas 0.56 eV (77%) too low, the 5 splittings on the surface 0.29 eV (31%) too low and the 3 recombinations 0.28 eV (22%) too high. In rev-vdW-DF2, 29 differences between them of over 0.2 eV (0.87 on average) were 58% off, and 86% had the right sign. So rev-vdW-DF2 missed our pass mark (0.2 eV and 25%, with differences under 50% off and 85% right in sign). RPBE met it. Trends between faces are barely tested. No measured case had a halogen, a precursor or a large ligand, or was on Mo or a silicide. In all 26 whole reactions that were checked against tabulated enthalpies (of metal halides, carbonyls and RuO₄), all four methods put the way from the gaseous precursor to the film too far uphill, by a mean 1.6 to 1.9 eV a molecule (47% to 57% of the mean size). Their spread doesn't show this error, and how it's shared among the steps is unknown."], "members": [{"member": "Al₃Sc(111)", "note": "The Al–C distance is already 2.84 Å in the minimum before this saddle, which is past what counts as a bond.", "rev-vdW-DF2": 0.08, "r²SCAN+rVV10": 0.12, "optB88-vdW": 0.08, "RPBE": 0.03}, {"member": "D0₂₃-ZrAl₃(110)", "note": "On the lowest proposed path DFT found no saddle, and its start relaxed straight to the products.", "r²SCAN+rVV10": 0.15, "optB88-vdW": 0.08, "RPBE": 0.03}]}]}